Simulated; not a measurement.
{"formula": "NdP", "space_group": "Fm-3m", "property": "surface energy and work function", "of": {"face": "(1 1 1)", "termination": "half a plane of P, with Nd at 1.71 Å beneath it as cut"}, "method": {"name": "r²SCAN on a slab", "program": "our DFT code", "known_error": "In our r²SCAN tests, work functions were 0.2 eV too low on average and up to 0.7 (37 faces of 16 crystals), and five elements' mean surface energies within 21% of measurement; compounds' are untested."}, "notes": ["The surface stress is rough: in our test on one face of a metal, it went from 0.8 to 1.9 N/m with the mesh and the thickness.", "The cut leaves half of one plane on each side, and a face that ends in a whole plane can have very different values.", "The cut breaks 19.9 Nd–P (2.95 Å) bonds per nm², for the two new faces together.", "The slab is bare and stoichiometric. A learned potential (PET-OMat) chose its cut and starting positions, from which r²SCAN relaxed it. A reconstruction may have been missed, and no other thickness was tried.", "The remaining notes are on the crystal's structure and ground state.", "Nd is calculated as trivalent, with its 4f electrons held in the core, so their moment and levels are left out. Its PAW file is pslibrary's, regenerated with an added f projector that was set by agreement with VASP."], "structure": {"cell": {"a": 5.907}, "sites": [["Nd", "4a", 0, 0, 0], ["P", "4b", 0.5, 0.5, 0.5]], "relaxed_in": "r²SCAN", "starting_structure": "a measured one from the Crystallography Open Database", "slab": {"atoms": 20, "thickness_A": 17.1, "surface_cell": {"a": 4.18, "b": 7.23, "gamma": 90.0}}}, "values": {"surface_energy_J_per_m2": 1.79, "work_function_eV": 5.12, "tensile_surface_stress_averaged_over_directions_N_per_m": -0.8, "outer_atoms_move_out_from_slab_middle_A": {"P": -0.27}}, "ground_state": {"method": "r²SCAN", "program": "our DFT code", "energy_above_hull_meV_per_atom": 0, "magnetic_order_without_4f_moments": "none"}, "notes_on_the_results": {"notes": ["Another cut of this face gives 1.75 J/m²."]}, "run_times": {"this_property": ["The learned potential PET-OMat, first guess at the structure, which DFT may not use (2 atoms): 9 s on 4 vCPUs (Intel Xeon).", "The learned potential PET-OMat, screening and relaxations of candidate slabs, 3 runs (at most 112 atoms): from 18 s (1 face) to 30 s (7 faces) on 16 vCPUs, summing to 71 s.", "Our DFT code, r²SCAN relaxation in a fixed cell, 5 runs (cell with vacuum): from 9 s (10 atoms, 81 k-points, 4 steps) to 42 s (28 atoms, 35 k-points, 4 steps) on 16 vCPUs (Intel Xeon), summing to 2.2 min.", "Our DFT code, r²SCAN single point, 5 runs: from 19 s (10 atoms, 169 k-points, cell with vacuum) to 59 s (4 atoms, 2,080 k-points) on 4 vCPUs (Intel Xeon), summing to 3.4 min.", "Our DFT code, r²SCAN single point, 4 runs (cell with vacuum): from 14 s (14 atoms, 130 k-points) to 57 s (28 atoms, 70 k-points) on 16 vCPUs (Intel Xeon), summing to 2.7 min.", "Our DFT code, r²SCAN single point with band energies (28 atoms, 70 k-points, bands at 22 k-points, cell with vacuum): 79 s on 16 vCPUs (Intel Xeon).", "Together these used 2.2 vCPU-hours.", "These runs were for 5 cuts of its faces together."]}}